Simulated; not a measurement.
{"step": "HCN* → CN* + H*", "face": "C49-TiSi₂(021)", "about": "Part of a network of reactions for the thermal atomic layer deposition of TiSi2 on itself. The slab was cut from the crystal at rev-vdW-DF2's lattice (a = 3.537, b = 13.585, c = 3.572 Å), and is 8.6 Å thick, with its lowest 56% of atoms held and Si outermost. In rev-vdW-DF2 it had the lowest surface energy, by only 0.1%, of 34 endings of 9 low-index faces that aren't polar, each in its smallest cell, at chemical potentials midway between those of the film's equilibria with its two neighbouring solids. In rev-vdW-DF2's tests of this slab with Cl, CO and an adatom, a finer k-mesh than the energies' moved an energy of adsorption by up to 0.010 eV (0.7%), a wider cell (where the site was the same) by 0.01 eV (0.8%), and more held layers by 0.04 eV (3.3%), where the percentages are of those energies' mean size. By rev-vdW-DF2's static energies this ending would take up more Si even at the film's Si-poor limit, so a lone fragment here binds to a face that would probably be partly covered. The solid TiSi2 of a cycle's reactions is the usual form, against which this one's static energy is -0.015 eV an atom in rev-vdW-DF2. The film is taken to be this form of the crystal, though it may grow in another, or be amorphous.", "method": "Plane-wave PAW DFT in our DFT code. rev-vdW-DF2 made the structures and vibrations, from starts that learned potentials proposed, and r²SCAN+rVV10, optB88-vdW and RPBE are single points on those structures. optB88-vdW is close kin to rev-vdW-DF2, so their agreement shows little, and RPBE has no dispersion, so it binds large fragments too weakly. A star marks what is adsorbed. Each fragment is alone in its cell on a clean face, where a film that grows is crowded and rough. Energies are electronic, with no zero-point energy unless they say so. The slab is Ti30Si60, with its lowest 50 atoms held, in a cell of 1.36 nm² by 22.5 Å, with a dipole correction. Its k-mesh is 2×2 shifted for structures and 3×3 for energies, which are extrapolated from a Gaussian smearing of 0.2 eV. Each energy had a search for lower electronic states. rev-vdW-DF2's also tested for a magnet, and the other methods have spin only where it found one. Wavenumbers are with the slab held still, so by the reduced mass the stretch of a bond to one of its atoms is too low, by up to about half where that atom is much the lighter. Reactants and products are each at their lowest found, and apart, from runs that aren't among those timed here. Free molecules and solids were relaxed in rev-vdW-DF2 too, in cells and meshes of their own, and each method has one cutoff for them and the slab. Atoms count as bonded within 1.22 times the sum of their covalent radii plus 0.1 Å, and hollows of different stacking aren't told apart.", "search": "The learned potential PET-MAD began 18 scans and 40 guesses with the bonds half made, and refined the lowest, which it also tried at 24 other places. Another learned potential climbed from 32 copies of the lowest tops. DFT tried 1 of the lowest paths, and a lower one may exist. Moves between sites and conformers are taken to be faster than the step. One calculator jumped between all these structures, which is the likely cause of any warning on its trajectory's energy.", "known_errors": ["Against 15 barriers of small molecules on Ru, Rh, Ir and NiAl, derived from measurements (three are those of functionals that match molecular beams, one of them RPBE), the mean absolute error was 0.41 eV (46% of the mean size) in rev-vdW-DF2, 0.50 (55%) in r²SCAN+rVV10, 0.35 (39%) in optB88-vdW and 0.16 (18%) in RPBE. On average rev-vdW-DF2 put the 7 from the gas 0.56 eV (77%) too low, the 5 splittings on the surface 0.29 eV (31%) too low and the 3 recombinations 0.28 eV (22%) too high. In rev-vdW-DF2, 29 differences between them of over 0.2 eV (0.87 on average) were 58% off, and 86% had the right sign. So rev-vdW-DF2 missed our pass mark (0.2 eV and 25%, with differences under 50% off and 85% right in sign). RPBE met it. Trends between faces are barely tested. No measured case had a halogen, a precursor or a large ligand, or was on Mo or a silicide.", "A random 162 steps were searched again on PET-MAD alone, about three times as hard and from another seed. In rev-vdW-DF2 its top was over 0.1 eV lower (about 14% of a typical barrier) in 24, and that much higher in 11. Only 10 of the lower ones were converged saddles that lead to the products, and those were at most 0.5 eV lower.", "As a test of the program alone, VASP made r²SCAN+rVV10 single points on the same structures for 1099 steps of smaller fragments without spin. Its barriers differed from our DFT code's by a mean 0.004 eV (0.6% of their mean size), and by at most 0.03."], "outcome": "The top is a saddle that was converged on DFT's forces, with a negative curvature along its mode. DFT relaxations from its two sides gave the structures before and after it. Those could stop at 0.05 eV/Å, so either may be a shelf and no true minimum.", "top_above_the_reactants_eV": {"rev-vdW-DF2": 1.03, "r²SCAN+rVV10": 1.04, "optB88-vdW": 1.09, "RPBE": 1.05, "range": "0.06 eV, 6% of their mean size (0.06 eV without RPBE)"}, "top_above_the_free_molecule_eV": {"rev-vdW-DF2": -0.93, "r²SCAN+rVV10": -0.98, "optB88-vdW": -0.82, "RPBE": -0.07, "range": "0.91 eV, 130% of their mean size (0.16 eV without RPBE)", "signs": "agree"}, "reaction_energy_eV": {"rev-vdW-DF2": 0.36, "r²SCAN+rVV10": 0.28, "optB88-vdW": 0.42, "RPBE": 0.35, "range": "0.14 eV, 40% of their mean size (0.14 eV without RPBE)", "signs": "agree"}, "rates": {"about": "By transition-state theory, at kT/h over the highest in free energy of the top and the two sides, with no tunnelling, diffusion or count of equivalent paths. Where two fragments meet, a constant is per site, and is to be multiplied by both coverages. The adsorbate's atoms vibrate harmonically on a rigid slab, with imaginary modes and those under 50 cm⁻¹ raised to that, which understates the entropy of what is loosely bound.", "°C": [200, 300, 400], "forward": {"rev-vdW-DF2_zero_point_change_to_the_top_eV": -0.16, "rev-vdW-DF2_prefactor_over_the_top_at_300_°C_per_s": "1.0e+13", "log10_rate_constant_per_s": {"rev-vdW-DF2": [3.6, 5.3, 6.5], "r²SCAN+rVV10": [3.6, 5.3, 6.5], "optB88-vdW": [3.0, 4.8, 6.1], "RPBE": [3.5, 5.2, 6.4], "range": [0.6, 0.5, 0.4], "range_without_RPBE": [0.6, 0.5, 0.4]}}, "backward": {"rev-vdW-DF2_zero_point_change_to_the_top_eV": -0.06, "rev-vdW-DF2_prefactor_over_the_top_at_300_°C_per_s": "1.4e+13", "log10_rate_constant_per_s": {"rev-vdW-DF2": [6.6, 7.8, 8.6], "r²SCAN+rVV10": [5.6, 7.0, 7.9], "optB88-vdW": [6.5, 7.7, 8.6], "RPBE": [6.2, 7.5, 8.4], "range": [1.0, 0.8, 0.7], "range_without_RPBE": [1.0, 0.8, 0.7]}}, "from_the_gas": {"about": "Of an ideal gas that is trapped at every collision, and then either leaves or takes this step, on 15 sites a nm².", "collisions_per_site_and_s_at_10_Pa": [16000.0, 14000.0, 13000.0], "log10_chance_per_collision": {"rev-vdW-DF2": [0.0, 0.0, 0.0], "r²SCAN+rVV10": [0.0, 0.0, 0.0], "optB88-vdW": [0.0, 0.0, 0.0], "RPBE": [-2.3, -2.6, -2.7], "range": [2.3, 2.6, 2.7], "range_without_RPBE": [0.0, 0.0, 0.0]}}}, "in_rev-vdW-DF2": {"apart": {"HCN*": "C to 1 Si and 1 Ti; N to 1 Si and 2 Ti", "CN*": "C to 2 Si and 1 Ti; N to 2 Si and 1 Ti", "H*": "H to 1 Si"}, "along_the_path": {"before": {"eV_against_the_top_on_the_structures_mesh": -0.4, "parting_C1–H2_Å": 1.13, "bonded": "C to 1 Si and 2 Ti; N to 1 Si and 1 Ti"}, "top": {"eV_against_the_top_on_the_structures_mesh": 0.0, "parting_C1–H2_Å": 1.59, "bonded": "C to 1 Si and 2 Ti; H to 1 Si and 1 Ti; N to 1 Si and 1 Ti"}, "after": {"eV_against_the_top_on_the_structures_mesh": -0.24, "parting_C1–H2_Å": 2.46, "bonded": "C to 1 Si and 2 Ti; H to 1 Si; N to 1 Si and 1 Ti"}}, "at_the_top": {"bonds_to_the_slab_Å": {"C1–Si(s)": [1.91], "C1–Ti(s)": [2.22, 2.31], "H2–Si(s)": [1.79], "H2–Ti(s)": [1.91], "N3–Si(s)": [1.8], "N3–Ti(s)": [2.09]}, "own_bonds_Å": {"C1–N3": 1.34}, "bader_charge_e": -2.25, "bader_charges_e": {"C1": -0.5, "H2": -0.25, "N3": -1.5}, "work_function_eV": {"clean": 4.95, "with_it": 4.92}, "d_band_centre_of_the_bonded_atoms_when_clean_eV": 1.01, "largest_move_of_a_slab_atom_Å": 0.23, "wavenumbers_cm-1": "917i 260 367 419 475 564 904 1163 1300", "structure_Å": "C1 0.00 0.00 0.40; H2 0.30 -1.56 0.40; N3 -1.32 0.06 0.61; Ti(s) -1.08 1.19 -1.13; Ti(s) 1.44 -1.08 -1.05; Si(s) 1.31 1.37 0.20; Si(s) -0.20 -3.08 -0.41; Si(s) -2.64 -0.79 -0.27"}}, "notes": ["No barrier was sought between the gas and its adsorbed state."], "run_times": ["a search for a fragment's poses with the learned potential PET-MAD (93 atoms): 183 s on 16 vCPUs (AMD EPYC).", "a search for a step's saddles with the learned potential PET-MAD (93 atoms): 700 s on 16 vCPUs (Intel Xeon).", "rev-vdW-DF2 search for a saddle and its ends in our DFT code, with the learned potential PET-MAD choosing the steps (93 atoms): 695 s on 16 vCPUs (Intel Xeon).", "rev-vdW-DF2 relaxation of a slab in our DFT code (90 atoms): 52 s on 16 vCPUs (Intel Xeon).", "rev-vdW-DF2 single point on a slab in our DFT code, with a search for lower electronic states, 3 runs (90 to 93 atoms): 19 to 379 s each on 16 vCPUs (AMD EPYC, Intel Xeon).", "r²SCAN+rVV10 single point on a slab in our DFT code, with a search for lower electronic states, 2 runs (90 to 93 atoms): 239 to 344 s each on 16 vCPUs (Intel Xeon).", "optB88-vdW single point on a slab in our DFT code, with a search for lower electronic states, 2 runs (90 to 93 atoms): 45 to 46 s each on 16 vCPUs (AMD EPYC).", "RPBE single point on a slab in our DFT code, with a search for lower electronic states, 2 runs (90 to 93 atoms): 43 to 59 s each on 16 vCPUs (AMD EPYC, Intel Xeon).", "searches for saddles and their ends with a learned potential, and not DFT (93 atoms): 15 s on one shared H100.", "rev-vdW-DF2 force constants of an adsorbate by finite differences in our DFT code (93 atoms): 345 s on 16 vCPUs (AMD EPYC)."]}